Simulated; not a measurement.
{"conductor": "W (bcc)", "space_group": "Im-3m (229)", "shape": "a free-standing (110) film", "atoms_in_the_bare_cut's_repeat": "W2", "nominal_thickness_nm_at_r²SCAN's_lattice": 0.45, "series": ["The (110) films of W (bcc)"], "about": "The ballistic conductance counts the channels that are open along the current, with the atoms at rest. It's the most that this perfect periodic structure could pass, with ideal contacts, and isn't a resistivity: a real line conducts far less once it's longer than a mean free path, and roughness can scatter its surface's states most.", "method": "Plane-wave PAW DFT in VASP, in r²SCAN, PBEsol, RPBE and PBEsol+SOC, at 450 eV, with the datasets W_sv, about 15 Å of vacuum and no dipole correction. The structure is r²SCAN's, and in PBEsol and RPBE it's scaled evenly to that method's own bulk volume, without being relaxed again. PBEsol+SOC adds spin–orbit coupling to PBEsol's converged potential, without further self-consistency. The self-consistent run, which gives the work function, has a Gaussian smearing of 0.06 eV, and k-points that span 60 Å or more. In its fixed potential we took the bands and their slopes at 825 k-points in r²SCAN, on a mesh that is 2 times as fine near the Fermi level. Our own script then continued each level linearly across its cell of that mesh, found the chemical potential at 300 K, and averaged the number of open channels over the electrons' energies. The bulk's values are calculated likewise, along the same direction. The nominal thickness is that of a layer that holds the conductor's atoms at the bulk's mean volume for an atom. The excess energy is at 0 K, over as much of the bulk crystal as its atoms make. 1 fΩ m² is 10⁻¹⁵ Ω m², and one quantum is 77.5 µS.", "structure_found_by": "It's a flat cut through the crystal. It keeps r²SCAN's bulk lattice along its plane, in the shortest repeat. PBEsol relaxed all its atoms, both as cut and from a shaken start with no symmetry. The shaken one ended no lower, to within 3 meV, so r²SCAN then relaxed the other. Longer repeats and other packings weren't searched, so it needn't be the lowest form, and a real film might reconstruct or break up. r²SCAN's relaxation has 0.1 eV of smearing, and k-points that span 40 Å or more. With those it also tried a start with parallel moments and one with mixed signs. No moment of 0.1 μB stayed that lowers the cell by 3 meV, so the final runs start with no spin.", "tests": "Our sums gave free electrons' exact conductance within 1% in one, two and three dimensions, but they can miscount at a node or a small gap, usually upwards, unless the mesh there is very fine. Several metals' bulk conductances are within about 1% of those that a second code, our DFT code, gave by another method, and CoSi's and CuAl2's within 3%. A finer mesh moved most tested bulks' by at most about 1%. In seven films, of Cu, Ru, Mo, NiAl, MoP, CoSi and NbAs, a cutoff of 600 eV, 5 Å more vacuum, denser k-points or a finer mesh for the bands moved r²SCAN's conductance by at most 1.1%, its excess energy by 0.4% and its work function by 0.03 eV (0.7%). ", "lab_check": "The conductance hasn't been checked against measurements. The work functions missed our check, on 24 clean faces of ten elements, in films of 1.5 nm or more, against Derry, Kern and Worth's recommended values (as arXiv:1902.07811 quotes them). On average r²SCAN's were 0.28 eV (5.9%) off, PBEsol's 0.20 eV (4.2%) and RPBE's 0.41 eV (8.7%), mostly too low, where our mark was 5%. Their changes between faces were 38 to 43% off, against a mark of 35%, though about 89% had the right sign.", "results": {"r²SCAN": {"ballistic_conductance_along": {"[1-1-1]": {"in_quanta_of_2e2_over_h_per_nm_of_width": 8.29, "per_area_of_the_cross_section_per_fOhm_m2": 1.43, "the_bulk's_per_fOhm_m2": 0.834, "over_the_bulk's": 1.72, "quanta_with_the_chemical_potential_shifted_by_eV": {"-0.2": 8.42, "-0.1": 8.2, "+0.1": 8.26, "+0.2": 8.22}, "conductivity_over_the_bulk's_if_all_states_had_one_lifetime": 1.28}, "[001]": {"in_quanta_of_2e2_over_h_per_nm_of_width": 8.86, "per_area_of_the_cross_section_per_fOhm_m2": 1.53, "the_bulk's_per_fOhm_m2": 0.875, "over_the_bulk's": 1.75, "quanta_with_the_chemical_potential_shifted_by_eV": {"-0.2": 8.48, "-0.1": 8.76, "+0.1": 8.74, "+0.2": 8.84}, "conductivity_over_the_bulk's_if_all_states_had_one_lifetime": 1.21}}, "density_of_states_at_the_chemical_potential_per_eV_and_atom_of_the_conductor": 0.879, "the_bulk's_density_of_states": 0.37, "work_function_eV": 4.61, "excess_energy_eV_per_atom": 1.489, "excess_energy_per_nominal_surface_J_m2": 3.35}, "PBEsol": {"lengths_scaled_by": 0.9949, "ballistic_conductance_along": {"[1-1-1]": {"in_quanta_of_2e2_over_h_per_nm_of_width": 9.03, "per_area_of_the_cross_section_per_fOhm_m2": 1.57, "the_bulk's_per_fOhm_m2": 0.953, "over_the_bulk's": 1.64, "quanta_with_the_chemical_potential_shifted_by_eV": {"-0.2": 8.36, "-0.1": 8.83, "+0.1": 9.4, "+0.2": 8.95}, "conductivity_over_the_bulk's_if_all_states_had_one_lifetime": 1.24}, "[001]": {"in_quanta_of_2e2_over_h_per_nm_of_width": 9.67, "per_area_of_the_cross_section_per_fOhm_m2": 1.68, "the_bulk's_per_fOhm_m2": 0.989, "over_the_bulk's": 1.7, "quanta_with_the_chemical_potential_shifted_by_eV": {"-0.2": 8.55, "-0.1": 9.31, "+0.1": 10.2, "+0.2": 9.56}, "conductivity_over_the_bulk's_if_all_states_had_one_lifetime": 1.2}}, "density_of_states_at_the_chemical_potential_per_eV_and_atom_of_the_conductor": 0.962, "the_bulk's_density_of_states": 0.442, "work_function_eV": 4.65, "excess_energy_eV_per_atom": 1.505, "excess_energy_per_nominal_surface_J_m2": 3.42}, "RPBE": {"lengths_scaled_by": 1.008, "ballistic_conductance_along": {"[1-1-1]": {"in_quanta_of_2e2_over_h_per_nm_of_width": 8.41, "per_area_of_the_cross_section_per_fOhm_m2": 1.44, "the_bulk's_per_fOhm_m2": 0.862, "over_the_bulk's": 1.67, "quanta_with_the_chemical_potential_shifted_by_eV": {"-0.2": 8.32, "-0.1": 8.33, "+0.1": 8.46, "+0.2": 8.36}, "conductivity_over_the_bulk's_if_all_states_had_one_lifetime": 1.25}, "[001]": {"in_quanta_of_2e2_over_h_per_nm_of_width": 8.94, "per_area_of_the_cross_section_per_fOhm_m2": 1.53, "the_bulk's_per_fOhm_m2": 0.901, "over_the_bulk's": 1.7, "quanta_with_the_chemical_potential_shifted_by_eV": {"-0.2": 8.37, "-0.1": 8.79, "+0.1": 8.89, "+0.2": 8.9}, "conductivity_over_the_bulk's_if_all_states_had_one_lifetime": 1.19}}, "density_of_states_at_the_chemical_potential_per_eV_and_atom_of_the_conductor": 0.959, "the_bulk's_density_of_states": 0.428, "work_function_eV": 4.43, "excess_energy_eV_per_atom": 1.323, "excess_energy_per_nominal_surface_J_m2": 2.93}, "PBEsol+SOC": {"lengths_scaled_by": 0.9949, "ballistic_conductance_along": {"[1-1-1]": {"in_quanta_of_2e2_over_h_per_nm_of_width": 7.86, "per_area_of_the_cross_section_per_fOhm_m2": 1.36, "the_bulk's_per_fOhm_m2": 0.869, "over_the_bulk's": 1.57, "quanta_with_the_chemical_potential_shifted_by_eV": {"-0.2": 7.06, "-0.1": 7.56, "+0.1": 8.55, "+0.2": 8.18}, "conductivity_over_the_bulk's_if_all_states_had_one_lifetime": 1.1}, "[001]": {"in_quanta_of_2e2_over_h_per_nm_of_width": 8.64, "per_area_of_the_cross_section_per_fOhm_m2": 1.5, "the_bulk's_per_fOhm_m2": 0.89, "over_the_bulk's": 1.68, "quanta_with_the_chemical_potential_shifted_by_eV": {"-0.2": 7.72, "-0.1": 8.43, "+0.1": 9.17, "+0.2": 8.55}, "conductivity_over_the_bulk's_if_all_states_had_one_lifetime": 1.17}}, "density_of_states_at_the_chemical_potential_per_eV_and_atom_of_the_conductor": 0.963, "the_bulk's_density_of_states": 0.411}}, "agreement_on_the_conductance_per_area": {"[1-1-1]": {"range_across_methods_as_percent_of_their_mean": 14, "it_is": "above the bulk's in every method"}, "[001]": {"range_across_methods_as_percent_of_their_mean": 11, "it_is": "above the bulk's in every method"}}, "inside_the_film": {"about": "In r²SCAN. The shares of the conductance along [1-1-1] weigh each state by its projections on the atoms' spheres, which favour d orbitals.", "layers": 2, "spacings_of_the_top_layers_in_the_bulk_and_here_A": [[2.244, 2.065]], "percent_of_the_conductance_by_layer_from_the_top": [["W", 50.0], ["W", 50.0]]}, "structure_in_r²SCAN": {"repeat_A": [[2.7477, 0.0, 0.0], [-0.9159, 2.5906, 0.0]], "currents'_directions": {"[1-1-1]": [1.0, 0.0, 0.0], "[001]": [0.577, 0.816, 0.0]}, "atoms_A": [["W", 0.916, 1.295, 7.568], ["W", 0.0, 0.0, 9.632]]}, "run_times": ["r²SCAN relaxation of a bulk crystal, in VASP, 2 runs (1 atoms): 13 to 32 s each on 16 vCPUs (AMD EPYC, Intel Xeon).", "r²SCAN bands of a bulk crystal, in VASP (1 atoms): 272 s on 16 vCPUs (AMD EPYC).", "PBEsol relaxation of a bulk crystal, in VASP, 2 runs (1 atoms): 5 to 12 s each on 16 vCPUs (AMD EPYC).", "PBEsol bands of a bulk crystal, in VASP (1 atoms): 67 s on 16 vCPUs (Intel Xeon).", "RPBE relaxation of a bulk crystal, in VASP, 2 runs (1 atoms): 11 to 16 s each on 16 vCPUs (AMD EPYC, Intel Xeon).", "RPBE bands of a bulk crystal, in VASP (1 atoms): 48 s on 16 vCPUs (Intel Xeon).", "PBEsol bands with spin–orbit coupling of a bulk crystal, in VASP (1 atoms): 193 s on 16 vCPUs (Intel Xeon).", "PBEsol relaxation of a film, in VASP, 2 runs (2 atoms): 27 to 31 s each on 16 vCPUs (Intel Xeon).", "r²SCAN relaxation of a film, in VASP (2 atoms): 72 s on 16 vCPUs (Intel Xeon).", "r²SCAN single point of a film, in VASP, 2 runs (2 atoms): 80 to 111 s each on 16 vCPUs (AMD EPYC, Intel Xeon).", "r²SCAN bands of a film, in VASP (2 atoms): 447 s on 16 vCPUs (Intel Xeon).", "r²SCAN single point of a bulk crystal, in VASP (1 atoms): 51 s on 16 vCPUs (Intel Xeon).", "PBEsol bands of a film, in VASP (2 atoms): 239 s on 16 vCPUs (Intel Xeon).", "PBEsol single point of a bulk crystal, in VASP (1 atoms): 38 s on 16 vCPUs (Intel Xeon).", "RPBE bands of a film, in VASP (2 atoms): 180 s on 16 vCPUs (AMD EPYC).", "RPBE single point of a bulk crystal, in VASP (1 atoms): 40 s on 16 vCPUs (Intel Xeon).", "PBEsol bands with spin–orbit coupling of a film, in VASP (2 atoms): 966 s on 16 vCPUs (AMD EPYC)."]}